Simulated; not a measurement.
{"formula": "Ca2Pt7Si12", "space_group": "P-3", "property": "electric field gradients and quadrupole couplings", "method": {"name": "r²SCAN", "program": "dft", "known_error": "These runs use's own PAW data, which differ from the ground state's."}, "notes": ["The gradients are for atoms at rest. Vzz is the tensor's principal value of largest size. A coupling is the size of eQVzz/h, for the isotope's tabulated quadrupole moment Q (Stone, IAEA, INDC(NDS)-0833, 2021). A site's number counts its element's sites in the structure's order.", "Spin–orbit coupling is left out, which can move the gradients at and beside Pt. In our tests it moved some heavy elements' by next to nothing, and Bi's in Bi₂Se₃ by over half."], "caution": "Some of these results are doubtful; see the notes after them.", "structure": {"cell": {"a": 10.014, "c": 3.929}, "sites": [["Ca", "2d", "1/3", "2/3", 0.2324], ["Pt", "1a", 0, 0, 0], ["Pt", "6g", 0.1039, 0.401, 0.7073], ["Si", "6g", 0.0693, 0.6269, 0.7639], ["Si", "6g", 0.1206, 0.8541, 0.2183]], "relaxed_in": "r²SCAN", "starting_structure": "a calculated one from the Alexandria database"}, "values": {"sites": {"Ca": {"Vzz_1e21_V_per_m2": -1.59, "asymmetry": 0.0, "isotope": "43Ca", "quadrupole_coupling_size_MHz": 1.57, "highest_NQR_line_MHz": 0.337}, "Pt1": {"Vzz_1e21_V_per_m2": 4.22, "asymmetry": 0.0, "Vzz_axis": "along c"}, "Pt2": {"Vzz_1e21_V_per_m2": -4.6, "asymmetry": 0.84, "Vzz_axis": "at 70° to its shortest bond (to Si)"}, "Si1": {"Vzz_1e21_V_per_m2": 2.11, "asymmetry": 0.91}, "Si2": {"Vzz_1e21_V_per_m2": 2.01, "asymmetry": 0.78}}}, "ground_state": {"method": "r²SCAN", "program": "dft", "energy_above_hull_meV_per_atom": 118, "magnetic_order": "none"}, "notes_on_the_results": {"notes": ["By Löwdin's projections in the DFT code, Pt1's d orbitals hold 8.90 electrons, and dxy + dx²−y² − (dxz + dyz)/2 − dz² is −0.22, with z along the axis of Vzz; Pt2's d orbitals hold 8.91 electrons, and dxy + dx²−y² − (dxz + dyz)/2 − dz² is +0.02, with z along the axis of Vzz. These counts move charge from anions to cations, so they compare only between sites with like neighbours, and to about 0.03 electron. A positive imbalance makes Vzz more positive, but uneven p orbitals, which aren't counted, often outweigh it.", "The gradient at Pt1 and Pt2 is what is left of large parts that cancel.", "At Ca, Si1 and Si2, a coarser mesh of k-points may change the gradient by up to a quarter, or by 0.04 × 10²¹ V/m² where it is small.", "We haven't compared a gradient at Pt1 and Pt2 with measurement, so the known error doesn't cover it.", "Where the asymmetry is near 1, Vzz's sign and axis say little."]}, "run_times": {"this_property": ["r²SCAN single point with electric field gradients (21 atoms, 648 k-points): 6.1 min on 4 vCPUs (Intel Xeon).", "r²SCAN single point with electric field gradients on a coarser k-mesh as a check (21 atoms, 325 k-points): 82 s on 4 vCPUs (Intel Xeon).", "r²SCAN single point (21 atoms, 325 k-points): 35 s on 16 vCPUs (Intel Xeon).", "Together these used 39 vCPU-minutes."]}}